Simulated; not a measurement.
{"formula": "Sr2Cu3Ga5", "space_group": "P-4m2", "property": "Bader charges", "method": {"name": "r²SCAN, with Bader's analysis of the density", "program": "our DFT code", "known_error": "In our tests on over 100 crystals, our DFT code's and VASP's mean charges of an element differed by 0.01 e in the median, and by about 0.3 e at most, in perchlorates, where our DFT code's match a calculation with all the electrons."}, "notes": ["Sites are numbered by element in the order of the structure's list, and are given only where an element's atoms differ by 0.05 e or more.", "A Bader charge is not an oxidation state: in a salt it's usually smaller, and in an alloy it also counts how the atoms share the space.", "Our own script averages the atoms' charges, and gives any maximum of the density on a bond between two like atoms of a non-metal or metalloid to those atoms.", "Electrons between the atoms, as in an electride, count as an atom's unless the density has a maximum there."], "structure": {"cell": {"a": 4.355, "c": 10.206}, "sites": [["Sr", "2g", 0, 0.5, 0.2405], ["Cu", "1a", 0, 0, 0], ["Cu", "2g", 0, 0.5, 0.8899], ["Ga", "1b", 0.5, 0.5, 0], ["Ga", "1c", 0.5, 0.5, 0.5], ["Ga", "1d", 0, 0, 0.5], ["Ga", "2g", 0, 0.5, 0.65]], "relaxed_in": "r²SCAN", "starting_structure": "a calculated one from the Alexandria database"}, "values": {"mean_charges_e": {"Sr": 1.37, "Cu": -0.41, "Ga": -0.3}, "charges_of_unlike_sites_e": {"Cu1": -0.25, "Cu2": -0.49, "Ga1": -0.18, "Ga2": -0.26, "Ga3": -0.27, "Ga4": -0.4}, "mean_basin_volumes_Å3": {"Sr": 18.5, "Cu": 17.6, "Ga": 20.7}}, "ground_state": {"method": "r²SCAN", "program": "our DFT code", "energy_above_hull_meV_per_atom": 77, "magnetic_order": "none"}, "notes_on_the_results": {"notes": ["The remaining notes are on the crystal's structure and ground state.", "Another structure of this formula, one from Alexandria in space group Ibam, lies 39 meV per atom below the crystal."]}, "run_times": {"this_property": ["Our DFT code, r²SCAN single point with Bader charges (10 atoms, 486 k-points): 54 s on 4 vCPUs (Intel Xeon)."]}}